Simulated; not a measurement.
{"molecule": "PtBr2(CO)2", "what": "How dibromodicarbonylplatinum ionises, takes up an electron and breaks into ions, in the gas", "formula": "C2Br2O2Pt", "ligands": {"CO": "carbonyl"}, "about": "Each species is calculated as one molecule in vacuum, in its lowest form found. Molecules are chosen to fill series, and some have never been made.", "series": ["The ions of MBr2(CO)2, in the gas", "The ions of PtBrₙ(CO)2, in the gas", "The ions of PtBr2(CO)ₙ, in the gas", "Ions by the loss of Br from MBr2(CO)2, in the gas", "Ions by the loss of Br from PtBr2(CO)ₙ, in the gas", "Ions by the loss of CO from MBr2(CO)2, in the gas", "Ions by the loss of CO from PtBrₙ(CO)2, in the gas"], "method": {"program": "PySCF 2.15.1, with density fitting. Our own code converges most of its orbitals, by direct minimisation, moves the atoms, and does some of its sums in a faster order.", "structures": "Relaxed in ωB97X-D3(BJ) and def2-TZVP (def2-SVP on C and H past 12 atoms), with core potentials beyond Kr, and with diffuse s and p functions for an anion. Differences of its forces gave the harmonic vibrations. Hirshfeld's charges and spins rest on spherical, spin-restricted Hartree–Fock atoms in their ground configurations, with fractional fillings.", "search": "A neutral's shapes, conformers and spins were searched with the learned potential OrbMol-v2, and then with DFT. Each ion was relaxed in its likely spins, first in def2-SVP, from the neutral's structure, from forms that the potential proposed and, with up to 8 atoms, from stretched and bent ones. It's the lowest form that any start reached, even if its bonds changed. Other isomers weren't searched for, and may lie lower.", "energies": "Differences of single points on those structures, with all electrons and scalar relativity (X2C), in x2c-TZVPPall with diffuse s, p and d functions (on H, x2c-TZVPall with a diffuse s). Each electronic state is the lowest found in ωB97X-D3(BJ), and the other methods start from it. Open shells are unrestricted, and so is a singlet where that was found to lower it. The main method is ωB97M-V, whose VV10 term is added after convergence, and B2GP-PLYP is a double hybrid. Each species has the spin that is lowest in ωB97M-V, unless all three other functionals put another lower. PBE0, and r²SCAN more so, tend to spread a hole or an extra electron too widely, which makes such ions too stable. An anion counts only if it holds its electron, in ωB97M-V and at its own structure, since the energy of one that doesn't depends on the basis.", "CCSD(T)": "On BHandHLYP's determinant of the same state, in x2c-QZVPPall with diffuse s to f functions (on H, x2c-TZVPPall with diffuse s and p). The empty orbitals are cut to the natural ones with fillings over about 10⁻⁴, and MP2 adds the rest. The valence is correlated, with the outer core of groups 1 to 12 and the filled d shell of groups 13 and 14. It isn't extrapolated to a complete basis.", "shared_terms": "Every method's value includes the same spin–orbit shift, from two-component X2C with Boettger's screening, in a split-valence basis, with 30% exact and 70% non-collinear Slater exchange, whose spin part is scaled where a transition metal's spin would otherwise change. In tests that scaling itself lowered a state by up to 0.14 eV (2% of an ionisation energy), and which states had it isn't recorded. The shift can also miss much of a degenerate level's lowering, which matters most in small radicals of heavy metals. Adiabatic values and thresholds are for 0 K, with the same unscaled zero-point energies. Vertical ones have none. An affinity is positive where the anion lies below the neutral.", "neutrals_whose_search_was_refined_in_PBE0-D3(BJ)_in_dft": ["CO"]}, "checks_against_measurements": ["On 24 measured vertical ionisation energies of transition metals' compounds (d⁰ and d¹⁰ halides and oxides, metallocenes and two carbonyls), ωB97M-V is off by a mean of 0.22 eV (2.3%), which passes the limit of 5% that was set beforehand, as do its trends. It had no case like this one, so this counts as unchecked.", "On 23 measured adiabatic ionisation energies of transition metals' compounds (small oxides, carbonyls, Cp compounds and three monofluorides), ωB97M-V is off by a mean of 0.22 eV (2.9%), which passes the limit of 5% that was set beforehand, as do its trends. It had no case like this one, so this counts as unchecked.", "On 36 measured adiabatic electron affinities of transition metals' compounds (mostly oxides and carbonyls, with only two halides), ωB97M-V is off by a mean of 0.20 eV (9.8%), which passes the limit of 12% that was set beforehand, as do its trends. It had no case like this one, so this counts as unchecked.", "On 14 measured vertical detachment energies (two thirds of them of metal halides' closed-shell anions), ωB97M-V is off by a mean of 0.13 eV (2.7%), but that is too few to judge. It gave no value for 1 more. Its mean signed error is -2.0%, and its largest is 0.22 eV. Its differences between related molecules are 17% off, and 5 of the 5 that are clearly not zero have the right sign. The other methods' mean errors are PBE0-D3(BJ) 11.1% on 14, r²SCAN-D4 15.0% on 14, B2GP-PLYP-D3(BJ) 5.4% on 14, CCSD(T) 1.2% on 14.", "On 16 measured thresholds of dissociative ionisation (of halomethanes, three hydrides and three carbonyls), ωB97M-V is off by a mean of 0.25 eV (2.1%), which passes the limit of 3% that was set beforehand, as do its trends. It had no case like this one, so this counts as unchecked.", "Vertical affinities and the other thresholds have no check of their own."], "check_of_the_search": "120 of these molecules, of up to 25 atoms, were drawn at random and calculated again from other starts, with twice the search. Of 63 main-group ones, 59 kept their ionisation energies and adiabatic affinity within 0.05 eV (about 0.5% of an ionisation energy), and in 1 a value changed by over 0.2 eV or only one search found the ion. Of 57 with a transition metal, 54 kept their ionisation energies and adiabatic affinity within 0.05 eV (about 0.5% of an ionisation energy), and in none a value changed by over 0.2 eV or only one search found the ion.", "check_in_a_second_code": "Psi4 1.11 repeated ωB97M-V's single points for 56 small molecules drawn at random, from its own first guess and with no search for the electronic state. Of 99 adiabatic ionisation energies and affinities, 88 agree within 0.02 eV (about 0.2% of an ionisation energy, or 1% of an affinity), and 9 differ by over 0.1 eV. In 8 of those Psi4's total energies are the higher, as they would be if it stopped in a higher state. The median difference is 0.3 meV. ", "ionisation": {"vertical_ionisation_energy": {"eV": {"ωB97M-V": 9.62, "PBE0-D3(BJ)": 9.41, "r²SCAN-D4": 9.34, "B2GP-PLYP-D3(BJ)": 9.52, "CCSD(T)": 9.61}, "agreement": "They agree on its sign, and span 0.28 eV (3% of ωB97M-V's).", "of_which_eV": {"spin–orbit": -0.13}}, "adiabatic_ionisation_energy": {"eV": {"ωB97M-V": 9.15, "PBE0-D3(BJ)": 9.09, "r²SCAN-D4": 9.16, "B2GP-PLYP-D3(BJ)": 9.19, "CCSD(T)": 9.24}, "agreement": "They agree on its sign, and span 0.15 eV (2% of ωB97M-V's).", "of_which_eV": {"zero-point": 0.0, "spin–orbit": 0.0}}, "the_ion's_relaxation_from_the_neutral's_structure_in_ωB97M-V_eV": -0.59, "the_orbital_that_is_emptied_in_ωB97M-V": {"percent_on": {"Br 4p": 89, "Pt 5d": 10}, "rms_radius_Å": 2.1, "without_that_electron_it_is_a": "doublet"}}, "attachment": {"vertical_electron_affinity": {"eV": {"ωB97M-V": 1.13, "PBE0-D3(BJ)": 1.25, "r²SCAN-D4": 1.26, "B2GP-PLYP-D3(BJ)": 1.05, "CCSD(T)": 1.03}, "agreement": "They agree on its sign, and span 0.23 eV (20% of ωB97M-V's).", "of_which_eV": {"spin–orbit": 0.03}}, "adiabatic_electron_affinity": {"eV": {"ωB97M-V": 2.03, "PBE0-D3(BJ)": 2.02, "r²SCAN-D4": 2.06, "B2GP-PLYP-D3(BJ)": 1.94, "CCSD(T)": 1.92}, "agreement": "They agree on its sign, and span 0.14 eV (7% of ωB97M-V's).", "of_which_eV": {"zero-point": 0.06, "spin–orbit": -0.03}}, "anion's_vertical_detachment_energy": {"eV": {"ωB97M-V": 2.95, "PBE0-D3(BJ)": 2.96, "r²SCAN-D4": 2.97, "B2GP-PLYP-D3(BJ)": 2.88, "CCSD(T)": 2.84}, "agreement": "They agree on its sign, and span 0.13 eV (4% of ωB97M-V's).", "of_which_eV": {"spin–orbit": -0.01}}, "the_ion's_relaxation_from_the_neutral's_structure_in_ωB97M-V_eV": -0.9, "the_extra_electron's_orbital_in_the_relaxed_anion_in_ωB97M-V": {"percent_on": {"Br 4p": 33, "Pt 5d": 30, "C 2p": 15, "O 2p": 7, "C 2s": 7, "beyond the free atoms' filled and partly filled shells": 5}, "rms_radius_Å": 2.3, "without_that_electron_it_is_a": "singlet"}}, "breaking": {"a_threshold_is": "The least energy that an electron has to bring, for two parts at rest in their lowest forms. An ion can appear later than that, since no barrier or rate of breaking is calculated, and attachment happens only at the molecule's resonances, which aren't calculated either. A negative threshold means that the step gives out energy. To break a bond into neutrals or an ion pair, an electron usually has to excite the molecule first, which can take several eV more than the energy given. Only the breaks that are listed were calculated, and another, such as one within a ligand or the loss of H2 or HX, may need less.", "breaks": [{"parts": [{"species": "PtBr(CO)2", "name": "bromodicarbonylplatinum", "spins": {"PtBr(CO)2": "doublet", "PtBr(CO)2⁺": "singlet", "PtBr(CO)2⁻": "singlet"}, "in_ωB97M-V_eV": {"adiabatic ionisation energy": 8.36, "adiabatic electron affinity": 3.07}}, {"species": "Br", "name": "bromine atom", "spins": {"Br": "doublet", "Br⁺": "triplet", "Br⁻": "singlet"}, "in_ωB97M-V_eV": {"adiabatic ionisation energy": 11.71, "adiabatic electron affinity": 3.23}}], "thresholds": [{"bond dissociation energy at 0 K": "PtBr2(CO)2 → PtBr(CO)2 + Br", "eV": {"ωB97M-V": 2.75, "PBE0-D3(BJ)": 2.85, "r²SCAN-D4": 2.88, "B2GP-PLYP-D3(BJ)": 2.92, "CCSD(T)": 2.87}, "agreement": "They agree on its sign, and span 0.17 eV (6% of ωB97M-V's).", "of_which_eV": {"zero-point": -0.08, "spin–orbit": -0.14}}, {"dissociative ionisation": "e⁻ + PtBr2(CO)2 → PtBr(CO)2⁺ + Br + 2 e⁻", "eV": {"ωB97M-V": 11.11, "PBE0-D3(BJ)": 11.22, "r²SCAN-D4": 11.3, "B2GP-PLYP-D3(BJ)": 11.24, "CCSD(T)": 11.16}, "agreement": "They agree on its sign, and span 0.19 eV (2% of ωB97M-V's).", "of_which_eV": {"zero-point": -0.03, "spin–orbit": -0.16}, "dissociation_energy_of_PtBr2(CO)2⁺_into_these_in_ωB97M-V_eV": 1.95}, {"dissociative ionisation": "e⁻ + PtBr2(CO)2 → PtBr(CO)2 + Br⁺ + 2 e⁻", "eV": {"ωB97M-V": 14.46, "PBE0-D3(BJ)": 14.6, "r²SCAN-D4": 14.7, "B2GP-PLYP-D3(BJ)": 14.59, "CCSD(T)": 14.54}, "agreement": "They agree on its sign, and span 0.24 eV (2% of ωB97M-V's).", "of_which_eV": {"zero-point": -0.08, "spin–orbit": -0.2}, "dissociation_energy_of_PtBr2(CO)2⁺_into_these_in_ωB97M-V_eV": 5.31}, {"dissociative attachment": "e⁻ + PtBr2(CO)2 → PtBr(CO)2⁻ + Br", "eV": {"ωB97M-V": -0.32, "PBE0-D3(BJ)": -0.29, "r²SCAN-D4": -0.32, "B2GP-PLYP-D3(BJ)": -0.44, "CCSD(T)": -0.35}, "agreement": "They agree on its sign, and span 0.15 eV (47% of ωB97M-V's).", "of_which_eV": {"zero-point": -0.07, "spin–orbit": -0.13}, "dissociation_energy_of_PtBr2(CO)2⁻_into_these_in_ωB97M-V_eV": 1.7}, {"dissociative attachment": "e⁻ + PtBr2(CO)2 → PtBr(CO)2 + Br⁻", "eV": {"ωB97M-V": -0.48, "PBE0-D3(BJ)": -0.41, "r²SCAN-D4": -0.44, "B2GP-PLYP-D3(BJ)": -0.32, "CCSD(T)": -0.39}, "agreement": "They agree on its sign, and span 0.16 eV (33% of ωB97M-V's).", "of_which_eV": {"zero-point": -0.08, "spin–orbit": 0.01}, "dissociation_energy_of_PtBr2(CO)2⁻_into_these_in_ωB97M-V_eV": 1.55}, {"ion pair": "e⁻ + PtBr2(CO)2 → PtBr(CO)2⁺ + Br⁻ + e⁻", "eV": {"ωB97M-V": 7.88, "PBE0-D3(BJ)": 7.96, "r²SCAN-D4": 7.98, "B2GP-PLYP-D3(BJ)": 8.01, "CCSD(T)": 7.9}, "agreement": "They agree on its sign, and span 0.13 eV (2% of ωB97M-V's).", "of_which_eV": {"zero-point": -0.03, "spin–orbit": 0.0}}]}, {"parts": [{"species": "PtBr2(CO)", "name": "dibromo(carbonyl)platinum", "spins": {"PtBr2(CO)": "singlet", "PtBr2(CO)⁺": "doublet", "PtBr2(CO)⁻": "doublet"}, "in_ωB97M-V_eV": {"adiabatic ionisation energy": 9.49, "adiabatic electron affinity": 3.23}}, {"species": "CO", "name": "carbon monoxide", "spins": {"CO": "singlet", "CO⁺": "doublet"}, "in_ωB97M-V_eV": {"adiabatic ionisation energy": 14.21}, "notes": ["No form of CO⁻ was found that holds its electron and lies less than 1 eV above CO, in ωB97X-D3(BJ) and without zero-point energy."]}], "thresholds": [{"bond dissociation energy at 0 K": "PtBr2(CO)2 → PtBr2(CO) + CO", "eV": {"ωB97M-V": 1.67, "PBE0-D3(BJ)": 1.83, "r²SCAN-D4": 1.9, "B2GP-PLYP-D3(BJ)": 1.83, "CCSD(T)": 1.69}, "agreement": "They agree on its sign, and span 0.23 eV (14% of ωB97M-V's).", "of_which_eV": {"zero-point": -0.1, "spin–orbit": 0.03}}, {"dissociative ionisation": "e⁻ + PtBr2(CO)2 → PtBr2(CO)⁺ + CO + 2 e⁻", "eV": {"ωB97M-V": 11.16, "PBE0-D3(BJ)": 11.1, "r²SCAN-D4": 11.02, "B2GP-PLYP-D3(BJ)": 11.13, "CCSD(T)": 11.12}, "agreement": "They agree on its sign, and span 0.14 eV (1% of ωB97M-V's).", "of_which_eV": {"zero-point": -0.1, "spin–orbit": -0.12}, "dissociation_energy_of_PtBr2(CO)2⁺_into_these_in_ωB97M-V_eV": 2.01}, {"dissociative ionisation": "e⁻ + PtBr2(CO)2 → PtBr2(CO) + CO⁺ + 2 e⁻", "eV": {"ωB97M-V": 15.88, "PBE0-D3(BJ)": 15.81, "r²SCAN-D4": 15.73, "B2GP-PLYP-D3(BJ)": 15.85, "CCSD(T)": 15.69}, "agreement": "They agree on its sign, and span 0.19 eV (1% of ωB97M-V's).", "of_which_eV": {"zero-point": -0.1, "spin–orbit": 0.03}, "dissociation_energy_of_PtBr2(CO)2⁺_into_these_in_ωB97M-V_eV": 6.73}, {"dissociative attachment": "e⁻ + PtBr2(CO)2 → PtBr2(CO)⁻ + CO", "eV": {"ωB97M-V": -1.56, "PBE0-D3(BJ)": -1.33, "r²SCAN-D4": -1.29, "B2GP-PLYP-D3(BJ)": -1.38, "CCSD(T)": -1.53}, "agreement": "They agree on its sign, and span 0.27 eV (17% of ωB97M-V's).", "of_which_eV": {"zero-point": -0.12, "spin–orbit": 0.04}, "dissociation_energy_of_PtBr2(CO)2⁻_into_these_in_ωB97M-V_eV": 0.46}, {"ion pair": "e⁻ + PtBr2(CO)2 → PtBr2(CO)⁻ + CO⁺ + e⁻", "eV": {"ωB97M-V": 12.65, "PBE0-D3(BJ)": 12.65, "r²SCAN-D4": 12.54, "B2GP-PLYP-D3(BJ)": 12.64, "CCSD(T)": 12.47}, "agreement": "They agree on its sign, and span 0.18 eV (1% of ωB97M-V's).", "of_which_eV": {"zero-point": -0.11, "spin–orbit": 0.04}}]}], "notes": ["In ωB97M-V the lowest dissociative ionisation here is e⁻ + PtBr2(CO)2 → PtBr(CO)2⁺ + Br + 2 e⁻, at 11.11 eV. Another is lower in PBE0-D3(BJ), r²SCAN-D4, B2GP-PLYP-D3(BJ) and CCSD(T).", "In ωB97M-V the lowest dissociative attachment here is e⁻ + PtBr2(CO)2 → PtBr2(CO)⁻ + CO, at -1.56 eV. It's the lowest in the other methods too."]}, "structures": [{"species": "PtBr2(CO)2", "spin": "singlet", "spins_relaxed": ["singlet", "triplet"], "starts_relaxed": {"by the learned potential": 22, "by DFT": 12}, "in_ωB97X-D3(BJ)": {"parts": [{"part": "Pt", "count": 1, "Hirshfeld_charge_e": 0.31}, {"part": "Br", "count": 2, "distances_Å": {"Pt–Br": 2.415}, "Hirshfeld_charge_e": -0.24}, {"part": "CO", "count": 2, "distances_Å": {"Pt–C": 1.909}, "Hirshfeld_charge_e": 0.09}], "angles_degrees": {"Br–Pt–Br": [92], "Br–Pt–C": [84, 177], "C–Pt–C": [99]}, "zero_point_energy_eV": 0.515, "harmonic_wavenumbers_cm⁻¹": "64 90 93 95 103 256 272 429 454 459 467 483 548 2230 2270", "atoms_Å": "Pt 0.000 0.000 0.000; Br -1.266 1.184 1.681; Br 1.346 -1.114 1.667; C -1.117 0.934 -1.234; O -1.783 1.495 -1.948; C 1.060 -0.984 -1.246; O 1.696 -1.571 -1.967"}}, {"species": "PtBr2(CO)2⁺", "spin": "doublet", "⟨S²⟩_in_ωB97M-V": 0.75, "spins_relaxed": ["doublet", "quartet"], "starts_relaxed": {"by the learned potential": 21, "by DFT": 8}, "in_ωB97X-D3(BJ)": {"parts": [{"part": "Pt", "count": 1, "Hirshfeld_charge_e": 0.37, "Hirshfeld_spin": 0.01}, {"part": "Br", "count": 2, "distances_Å": {"Pt–Br": 2.415}, "Hirshfeld_charge_e": 0.11, "Hirshfeld_spin": 0.49}, {"part": "CO", "count": 2, "distances_Å": {"Pt–C": 1.931}, "Hirshfeld_charge_e": 0.21, "Hirshfeld_spin": 0.01}], "angles_degrees": {"Br–Pt–Br": [70], "Br–Pt–C": [98, 168], "C–Pt–C": [94]}, "zero_point_energy_eV": 0.518, "harmonic_wavenumbers_cm⁻¹": "65 82 88 90 163 232 279 414 431 436 451 457 544 2295 2326", "atoms_Å": "Pt 0.000 0.000 0.000; Br -0.926 0.991 1.998; Br 1.113 -0.879 1.955; C -1.102 0.916 -1.294; O -1.753 1.458 -2.024; C 0.978 -0.991 -1.338; O 1.559 -1.576 -2.094"}}, {"species": "PtBr2(CO)2⁻", "spin": "doublet", "⟨S²⟩_in_ωB97M-V": 0.76, "starts_relaxed": {"by the learned potential": 18, "by DFT": 8}, "in_ωB97X-D3(BJ)": {"parts": [{"part": "Pt", "count": 1, "Hirshfeld_charge_e": 0.13, "Hirshfeld_spin": 0.47}, {"part": "Br", "count": 2, "distances_Å": {"Pt–Br": 2.578}, "Hirshfeld_charge_e": -0.46, "Hirshfeld_spin": 0.15}, {"part": "CO", "count": 2, "distances_Å": {"Pt–C": 1.928}, "Hirshfeld_charge_e": -0.1, "Hirshfeld_spin": 0.12}], "angles_degrees": {"Br–Pt–Br": [145], "Br–Pt–C": [93], "C–Pt–C": [157]}, "zero_point_energy_eV": 0.457, "harmonic_wavenumbers_cm⁻¹": "34 52 55 60 66 157 182 316 386 405 449 452 523 2095 2146", "atoms_Å": "Pt 0.000 0.000 0.000; Br -1.027 -0.523 -2.306; Br 1.368 -0.934 1.976; C 1.511 0.929 -0.756; O 2.437 1.396 -1.228; C -1.682 -0.210 0.917; O -2.669 -0.422 1.445"}}], "run_times": ["search over shapes, conformers and spins, with the learned potential OrbMol-v2, 3 runs (5 to 7 atoms): 21 to 25 s each on 4 vCPUs (AMD EPYC).", "ωB97X-D3(BJ) relaxations of a neutral species, with its vibrations, and its single points in four functionals and with spin–orbit coupling, and its ions at that structure, its Hartree–Fock orbitals and its dipole in small fields, in PySCF, 3 runs (5 to 7 atoms): 1,284 to 2,023 s each on 8 vCPUs (AMD EPYC, Intel Xeon).", "CCSD(T) in a quadruple-zeta basis, in PySCF, 6 runs (7 atoms): 891 to 5,779 s each on 32 vCPUs (AMD EPYC, Intel Xeon).", "search over the ions' shapes, conformers and spins, with the learned potential OrbMol-v2, 3 runs (5 to 7 atoms): 25 to 35 s each on 4 vCPUs (AMD EPYC, Intel Xeon).", "ωB97X-D3(BJ) relaxations of a cation, with its vibrations, and its single points in four functionals and with spin–orbit coupling, in PySCF, 3 runs (5 to 7 atoms): 801 to 2,093 s each on 8 vCPUs (AMD EPYC).", "ωB97X-D3(BJ) relaxations of an anion, with its vibrations, and its single points in four functionals and with spin–orbit coupling, in PySCF, 3 runs (5 to 7 atoms): 781 to 3,214 s each on 8 vCPUs (AMD EPYC).", "CCSD(T) in a quadruple-zeta basis, in PySCF, 12 runs (5 to 6 atoms): 429 to 2,417 s each on 16 vCPUs (AMD EPYC, Intel Xeon).", "ωB97X-D3(BJ) relaxations of a neutral species, with its vibrations, and its single points in four functionals and with spin–orbit coupling, and its ions at that structure, its Hartree–Fock orbitals and its dipole in small fields, in PySCF, 2 runs (1 to 2 atoms): 18 to 21 s each on 4 vCPUs (AMD EPYC).", "CCSD(T) in a quadruple-zeta basis, in PySCF, 5 runs (1 to 2 atoms): 7 to 16 s each on 4 vCPUs (AMD EPYC).", "ωB97X-D3(BJ) relaxations of a cation, with its vibrations, and its single points in four functionals and with spin–orbit coupling, in PySCF, 2 runs (1 to 2 atoms): 17 to 26 s each on 4 vCPUs (AMD EPYC).", "ωB97X-D3(BJ) relaxations of an anion, with its vibrations, and its single points in four functionals and with spin–orbit coupling, in PySCF (1 atoms): 22 s on 4 vCPUs (AMD EPYC).", "ωB97X-D3(BJ) relaxations of an anion, in PySCF (2 atoms): 14 s on 4 vCPUs (AMD EPYC)."]}